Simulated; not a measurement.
{"material": "amorphous SiO₂/largely crystalline HfO₂ with an oxide layer of 75% Y and 25% Ga", "family": "dipole layers between amorphous silica and largely crystalline hafnia", "design": {"dopant": "Ga", "codopant": "Y", "share": 75}, "added_cations_1e14_per_cm2": {"Ga": 1.81, "Y": 5.44}, "method": "Learned potentials made this structure. NEP89 quenched the two films, and PET-MAD relaxed them, and then, with every mass set to 25 u, melted the middle of the stack at 5000 K, held it at 3200 K for 4.5 ps, cooled it to 1400 K in 9 ps and then to 100 K, and relaxed it. r²SCAN at 500 eV (PAW, Γ point, dipole correction) then relaxed it for up to 12 steps, towards 0.12 eV/Å. Atoms tagged 0 stayed where the potentials put them, and those tagged 2 moved as one body. The undoped stacks' and crystalline oxides' values were calculated beforehand in the DFT code, with the same PAW files. A threshold shift is the vacuum step of a blank, which is the same stack with a layer of HfO₂, less this stack's.", "check_against_measurements": "This method missed its check: for six elements, differences between mean shifts were 0.32 V off, where 0.25 was allowed and predicting no change gives 0.44. That supports a large change's direction, and not its size. The other quantities are unchecked. No measured shift was compared for Ga. Measured with Y alone, in other stacks: −0.14 V for 0.1 nm of its oxide, and −0.22 V for 0.7 nm (Zheng et al., IEEE Transactions on Electron Devices, 2022).", "limits": "There is no silicon channel, gate metal or fixed charge, and the layer was put at the interface by hand. The potentials have no explicit long-range electrostatics. PET-MAD's energies favour large dipoles more than r²SCAN's do, so it probably exaggerates differences between layers. The slab's free faces can set its gap. The melt's height is fixed by an assumed volume for each oxide, which the added thickness mostly repeats.", "note": "This is one small glass. Its step scatters from glass to glass by 0.6 to 1.2 V, depending on the layer, so only the mean of many is a prediction. A state's shares are as the DFT code divides it among the atoms, and another division would give other shares.", "zero_of_the_shifts": "The blank only adds HfO₂ to HfO₂, which should shift nothing, yet its vacuum step lies 0.26 ± 0.05 V from that of the stack with no layer, for an unknown cause. So the zero of these shifts is unsure by about that much, and those from the blank were mostly more negative than the measured ones. This layer's mean shift is negative from the blank and positive from the stack with no layer, so the calculation doesn't show which way it moves a threshold.", "threshold_shift_of_all_cells_V": {"mean": -0.229, "standard_error": 0.067, "cells": 128, "mean_from_the_stack_with_no_layer": 0.036}, "r2SCAN": {"vacuum_step_hafnia_less_silica_eV": -1.475, "slab_gap_eV": 3.699, "highest_filled_state_shares": {"Si": 0.0, "O": 0.95, "Hf": 0.05, "Y": 0.0, "Ga": 0.0}, "lowest_empty_state_shares": {"Si": 0.05, "O": 0.56, "Hf": 0.08, "Y": 0.09, "Ga": 0.23}, "threshold_shift_V": -0.608, "largest_force_left_eV_per_angstrom": 0.114, "dopants": {"Ga": {"effective_coordination_number": 3.9, "oxygen_bond_angstrom": 1.862, "share_of_its_oxygens_on_Si": 0.57, "share_of_its_oxygens_on_Hf": 0.43}, "Y": {"effective_coordination_number": 4.77, "oxygen_bond_angstrom": 2.238, "share_of_its_oxygens_on_Si": 0.42, "share_of_its_oxygens_on_Hf": 0.54}}, "Si_O_Si_bridges": 42, "oxygens_on_one_Si": 12, "O_O_bonds": 0}, "structure_from_the_learned_potentials": {"cell_angstrom": [10.5, 10.5, 29.0], "elements": "Si Si Si O O Si O Si O O O O O Si O Si O Si O O O Si O O Si O O O O O Si Si Si O Si Si O Si O O O O Si O Si O O O O O Si Si O O O Si Si O O O Si O O Si O O O O O O O O Hf O O O Hf O O O O O O O O O O O Hf Hf O O O O Hf O Hf Hf Hf Hf Hf O O O O Hf O Hf O Hf Hf O O O O Hf O O Hf O Hf Hf Hf O O Hf Hf O Hf Hf O O O O Hf O O O O O O O O O O Y O O Y O O O Y O Ga O O O Y Y Ga O Y O", "tags": "10000010011110101010001000001111110011000001101000111111111011110110100012221221221222211111122111212121121212221121112221122111221221211122122111111111111111111111", "positions_angstrom": [[3.138, 4.793, 11.103], [4.351, 6.326, 8.77], [2.448, 8.462, 7.922], [2.838, 4.144, 6.082], [7.627, 9.33, 5.224], [5.653, 1.527, 7.671], [5.264, 0.601, 8.926], [7.677, 0.293, 5.918], [6.146, 0.677, 6.352], [2.312, 4.485, 15.298], [7.496, 8.068, 11.898], [3.918, 6.052, 10.346], [4.786, 10.075, 14.048], [7.079, 5.138, 6.024], [7.186, 10.231, 13.122], [1.261, 4.443, 6.331], [2.067, 3.947, 10.219], [0.442, 7.311, 6.272], [4.416, 9.201, 10.773], [1.574, 8.473, 6.538], [0.241, 3.421, 5.53], [9.214, 2.897, 5.846], [9.417, 8.625, 13.705], [8.537, 1.519, 5.187], [8.112, 7.9, 5.854], [5.745, 7.101, 8.612], [7.882, 7.853, 7.475], [10.353, 6.924, 7.723], [9.873, 3.741, 9.959], [0.346, 1.863, 11.397], [0.205, 7.367, 9.276], [9.444, 2.388, 10.756], [8.567, 7.036, 11.165], [0.637, 6.003, 10.002], [7.291, 6.694, 8.464], [4.309, 4.074, 6.76], [9.531, 0.954, 16.205], [7.841, 8.762, 13.377], [3.362, 9.729, 8.27], [4.557, 2.524, 7.072], [8.149, 4.062, 5.462], [8.451, 0.153, 7.336], [8.473, 1.536, 8.204], [9.632, 7.968, 10.343], [4.057, 10.326, 9.673], [7.405, 5.312, 7.616], [1.41, 8.418, 9.179], [3.285, 7.091, 7.836], [7.002, 2.208, 8.274], [9.685, 7.836, 5.42], [5.92, 0.701, 13.56], [10.369, 8.116, 14.968], [7.798, 6.325, 9.934], [9.361, 7.89, 16.192], [8.366, 2.742, 11.879], [0.886, 2.165, 12.864], [3.766, 2.003, 11.724], [9.006, 1.258, 9.691], [0.319, 3.662, 13.433], [4.376, 4.826, 8.194], [0.291, 0.597, 15.335], [4.158, 3.57, 11.464], [2.519, 2.054, 12.86], [0.722, 4.474, 9.51], [0.984, 4.418, 7.951], [3.29, 1.066, 10.483], [5.141, 1.391, 12.315], [9.368, 2.627, 7.444], [6.844, 7.933, 14.342], [7.318, 6.586, 5.289], [1.026, 5.926, 5.694], [5.529, 4.662, 5.834], [1.452, 9.995, 19.662], [3.941, 6.479, 21.99], [6.428, 1.232, 23.749], [3.941, 9.978, 21.992], [6.812, 2.939, 19.701], [6.47, 6.479, 21.792], [1.223, 6.475, 21.813], [5.334, 4.805, 20.149], [6.427, 4.73, 23.747], [3.629, 1.225, 23.81], [8.118, 9.906, 18.089], [8.868, 8.226, 23.813], [1.183, 4.725, 23.77], [6.428, 8.235, 23.742], [9.198, 2.972, 21.998], [5.351, 10.029, 18.2], [6.801, 9.952, 19.659], [4.122, 8.288, 18.433], [5.368, 8.253, 20.126], [0.123, 4.698, 20.137], [2.905, 6.38, 17.891], [6.47, 9.986, 21.788], [2.48, 6.476, 23.393], [7.926, 8.186, 19.898], [1.453, 6.468, 19.668], [3.428, 6.294, 15.713], [10.315, 1.223, 22.293], [9.334, 1.14, 18.274], [7.721, 9.977, 23.377], [2.612, 8.221, 19.767], [1.225, 9.977, 21.812], [5.35, 3.043, 18.261], [2.633, 4.746, 19.886], [2.48, 2.974, 23.392], [4.072, 6.894, 13.992], [10.312, 4.723, 22.295], [7.597, 4.741, 15.311], [7.721, 6.476, 23.38], [2.48, 9.976, 23.393], [9.197, 9.974, 21.996], [0.153, 6.523, 18.186], [0.112, 2.856, 18.133], [6.472, 2.975, 21.79], [1.399, 2.996, 19.67], [7.904, 1.231, 19.843], [8.014, 6.538, 17.956], [7.72, 2.973, 23.379], [3.628, 8.226, 23.809], [5.059, 4.728, 22.274], [4.139, 4.809, 18.53], [6.8, 6.492, 19.717], [1.225, 2.97, 21.811], [3.943, 2.977, 21.994], [9.374, 8.225, 18.353], [4.125, 1.248, 18.489], [4.851, 5.014, 16.294], [5.058, 8.23, 22.271], [5.06, 1.228, 22.273], [5.456, 6.598, 18.188], [1.184, 8.227, 23.77], [8.867, 4.723, 23.811], [0.108, 8.236, 20.132], [10.314, 8.226, 22.295], [7.838, 4.689, 19.828], [2.617, 1.282, 19.823], [0.092, 1.19, 20.101], [1.184, 1.228, 23.77], [8.87, 1.222, 23.812], [7.923, 2.818, 17.817], [9.198, 6.475, 22.001], [3.627, 4.727, 23.808], [5.363, 1.253, 20.126], [4.194, 1.67, 16.299], [8.573, 4.192, 13.351], [2.895, 10.067, 17.959], [2.819, 3.15, 17.976], [9.364, 4.691, 18.278], [2.406, 5.446, 12.368], [0.847, 9.482, 15.246], [0.146, 9.922, 18.168], [6.331, 3.079, 16.209], [0.14, 1.078, 13.796], [1.376, 5.181, 13.786], [6.493, 1.839, 14.52], [8.988, 5.968, 12.283], [1.687, 1.316, 15.8], [3.296, 10.143, 15.703], [5.03, 8.265, 12.638], [2.669, 2.845, 16.15], [4.035, 8.155, 16.347], [6.853, 6.626, 16.116], [0.888, 6.834, 14.629]]}, "structure_after_r2SCAN": {"cell_angstrom": [10.5, 10.5, 29.0], "elements": "Si Si Si O O Si O Si O O O O O Si O Si O Si O O O Si O O Si O O O O O Si Si Si O Si Si O Si O O O O Si O Si O O O O O Si Si O O O Si Si O O O Si O O Si O O O O O O O O Hf O O O Hf O O O O O O O O O O O Hf Hf O O O O Hf O Hf Hf Hf Hf Hf O O O O Hf O Hf O Hf Hf O O O O Hf O O Hf O Hf Hf Hf O O Hf Hf O Hf Hf O O O O Hf O O O O O O O O O O Y O O Y O O O Y O Ga O O O Y Y Ga O Y O", "tags": "10000010011110101010001000001111110011000001101000111111111011110110100012221221221222211111122111212121121212221121112221122111221221211122122111111111111111111111", "positions_angstrom": [[3.222, 4.814, 11.072], [4.351, 6.326, 8.77], [2.448, 8.462, 7.922], [2.838, 4.144, 6.082], [7.627, 9.33, 5.224], [5.653, 1.527, 7.671], [5.309, 0.562, 8.899], [7.677, 0.293, 5.918], [6.146, 0.677, 6.352], [2.505, 4.614, 15.278], [7.59, 8.134, 11.893], [3.935, 6.096, 10.33], [5.044, 10.256, 13.972], [7.079, 5.138, 6.024], [7.428, 10.376, 13.019], [1.261, 4.443, 6.331], [2.107, 3.981, 10.231], [0.442, 7.311, 6.272], [4.462, 9.221, 10.749], [1.574, 8.473, 6.538], [0.241, 3.421, 5.53], [9.214, 2.897, 5.846], [9.63, 8.724, 13.585], [8.537, 1.519, 5.187], [8.112, 7.9, 5.854], [5.745, 7.101, 8.612], [7.882, 7.853, 7.475], [10.353, 6.924, 7.723], [9.912, 3.754, 9.962], [0.484, 1.895, 11.313], [0.224, 7.373, 9.266], [9.54, 2.368, 10.731], [8.608, 7.064, 11.143], [0.664, 6.021, 10.004], [7.291, 6.694, 8.464], [4.309, 4.074, 6.76], [9.801, 1.095, 16.09], [8.04, 8.896, 13.319], [3.362, 9.729, 8.27], [4.557, 2.524, 7.072], [8.149, 4.062, 5.462], [8.451, 0.153, 7.336], [8.473, 1.536, 8.204], [9.654, 7.995, 10.311], [4.087, 10.326, 9.644], [7.405, 5.312, 7.616], [1.423, 8.426, 9.178], [3.285, 7.091, 7.836], [7.002, 2.208, 8.274], [9.685, 7.836, 5.42], [6.161, 0.861, 13.417], [10.604, 8.246, 14.846], [7.806, 6.351, 9.937], [9.622, 8.078, 16.093], [8.499, 2.676, 11.893], [1.064, 2.237, 12.759], [3.922, 2.059, 11.618], [9.054, 1.254, 9.672], [0.477, 3.716, 13.36], [4.376, 4.826, 8.194], [0.56, 0.693, 15.238], [4.304, 3.617, 11.318], [2.698, 2.152, 12.765], [0.757, 4.491, 9.514], [0.984, 4.418, 7.951], [3.364, 1.094, 10.436], [5.328, 1.458, 12.154], [9.368, 2.627, 7.444], [7.058, 8.133, 14.344], [7.318, 6.586, 5.289], [1.026, 5.926, 5.694], [5.529, 4.662, 5.834], [1.812, 10.176, 19.53], [4.35, 6.672, 21.857], [6.838, 1.426, 23.616], [4.351, 10.172, 21.859], [7.182, 3.126, 19.564], [6.88, 6.673, 21.659], [1.633, 6.668, 21.68], [5.718, 4.988, 20.01], [6.837, 4.924, 23.614], [4.038, 1.418, 23.677], [8.461, 10.097, 17.973], [9.278, 8.42, 23.68], [1.592, 4.919, 23.636], [6.838, 8.429, 23.609], [9.607, 3.165, 21.865], [5.698, 10.212, 18.063], [7.16, 10.14, 19.529], [4.471, 8.47, 18.325], [5.748, 8.444, 19.991], [0.501, 4.886, 19.984], [3.217, 6.549, 17.806], [6.88, 10.179, 21.655], [2.889, 6.67, 23.26], [8.297, 8.365, 19.768], [1.808, 6.649, 19.528], [3.648, 6.443, 15.627], [10.725, 1.417, 22.16], [9.684, 1.328, 18.158], [8.13, 10.17, 23.244], [2.983, 8.4, 19.659], [1.634, 10.17, 21.679], [5.682, 3.222, 18.142], [3.012, 4.926, 19.792], [2.889, 3.168, 23.259], [4.24, 7.053, 13.9], [10.722, 4.917, 22.162], [7.822, 4.868, 15.234], [8.13, 6.67, 23.246], [2.889, 10.17, 23.26], [9.607, 10.168, 21.863], [0.494, 6.716, 18.048], [0.467, 3.033, 17.987], [6.882, 3.168, 21.657], [1.753, 3.184, 19.542], [8.284, 1.421, 19.729], [8.343, 6.699, 17.832], [8.13, 3.167, 23.246], [4.037, 8.42, 23.676], [5.469, 4.922, 22.14], [4.481, 4.983, 18.42], [7.168, 6.668, 19.585], [1.634, 3.164, 21.678], [4.353, 3.171, 21.861], [9.718, 8.412, 18.223], [4.472, 1.422, 18.38], [5.104, 5.192, 16.179], [5.468, 8.423, 22.138], [5.47, 1.422, 22.14], [5.785, 6.772, 18.069], [1.593, 8.421, 23.637], [9.276, 4.917, 23.678], [0.485, 8.428, 19.993], [10.723, 8.42, 22.162], [8.218, 4.866, 19.698], [2.991, 1.473, 19.715], [0.471, 1.382, 19.966], [1.594, 1.421, 23.637], [9.28, 1.416, 23.678], [8.254, 2.994, 17.69], [9.608, 6.669, 21.868], [4.036, 4.921, 23.675], [5.747, 1.432, 19.989], [4.462, 1.833, 16.196], [8.692, 4.19, 13.292], [3.238, 10.241, 17.868], [3.149, 3.33, 17.874], [9.708, 4.874, 18.123], [2.586, 5.438, 12.389], [1.112, 9.583, 15.131], [0.498, 10.107, 18.035], [6.6, 3.226, 16.09], [0.382, 1.127, 13.698], [1.525, 5.231, 13.778], [6.713, 2.054, 14.329], [9.043, 6.001, 12.254], [1.948, 1.427, 15.707], [3.579, 10.288, 15.614], [5.217, 8.398, 12.586], [2.901, 2.966, 16.078], [4.306, 8.3, 16.249], [7.105, 6.763, 16.042], [1.071, 6.926, 14.537]]}, "run_times": ["melt and quench of 2 cells with the learned potential PET-MAD, 64 runs (164 atoms): 2,831 to 5,038 s each on 4 vCPUs (AMD EPYC, Intel Xeon).", "r²SCAN relaxation, 128 runs (164 atoms): 103 to 878 s each on 16 vCPUs (AMD EPYC, Intel Xeon).", "HSE06 single point, 4 runs (164 atoms): 434 to 702 s each on 16 vCPUs (AMD EPYC, Intel Xeon)."]}